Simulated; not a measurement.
{"formula": "MgC2O4", "space_group": "P2_1/c", "property": "electric field gradients and quadrupole couplings", "method": {"name": "r²SCAN", "program": "dft", "known_error": "In our tests on 74 crystals, 83 quadrupole couplings of various elements lay typically 10% from the measured ones, and within 25% four times in five, though small ones can be far off."}, "notes": ["The gradients are for atoms at rest. Vzz is the tensor's principal value of largest size. A coupling is the size of eQVzz/h, for the isotope's tabulated quadrupole moment Q (Stone, IAEA, INDC(NDS)-0833, 2021). A site's number counts its element's sites in the structure's order.", "The remaining notes are on the crystal's structure and ground state.", "The gap in r²SCAN is typically 20 to 30% too narrow, by our tests."], "caution": "Some of these results are doubtful; see the notes after them.", "structure": {"cell": {"a": 5.379, "b": 5.023, "c": 6.034, "beta": 119.96}, "sites": [["Mg", "2a", 0, 0, 0], ["C", "4e", 0.4555, 0.1217, 0.9104], ["O", "4e", 0.2009, 0.2058, 0.8196], ["O", "4e", 0.3573, 0.7178, 0.6304]], "relaxed_in": "r²SCAN", "starting_structure": "a calculated one from the Alexandria database"}, "values": {"sites": {"Mg": {"Vzz_1e21_V_per_m2": -2.61, "asymmetry": 0.39, "Vzz_axis": "at 13° to its shortest bond (to O)", "isotope": "25Mg", "quadrupole_coupling_size_MHz": 12.5, "highest_NQR_line_MHz": 3.66}, "C": {"Vzz_1e21_V_per_m2": 4.09, "asymmetry": 0.35}, "O1": {"Vzz_1e21_V_per_m2": 10.4, "asymmetry": 0.93, "isotope": "17O", "quadrupole_coupling_size_MHz": 6.43, "highest_NQR_line_MHz": 1.72}, "O2": {"Vzz_1e21_V_per_m2": -11.5, "asymmetry": 0.69, "isotope": "17O", "quadrupole_coupling_size_MHz": 7.13, "highest_NQR_line_MHz": 1.98}}}, "ground_state": {"method": "r²SCAN", "program": "dft", "energy_above_hull_meV_per_atom": 95, "magnetic_order": "none"}, "notes_on_the_results": {"notes": ["Where the asymmetry is near 1, Vzz's sign and axis say little."]}, "run_times": {"this_property": ["r²SCAN single point with electric field gradients (14 atoms, 294 k-points): 11 s on 4 vCPUs (AMD EPYC)."]}}